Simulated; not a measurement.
{"formula": "Ga2SnGeS6", "space_group": "Fdd2", "property": "Mössbauer parameters", "of": {"nucleus": "119Sn"}, "method": {"name": "r²SCAN+rVV10", "program": "dft", "known_error": "In our tests its isomer shifts missed 27 measured ones by 0.12 mm/s on average, and its splittings were typically a quarter off, and too large for tin(II)."}, "notes": ["The parameters are for atoms at rest. Velocities are for the γ ray of 23.87 keV. The splitting has the sign of eQVzz, for the excited level's tabulated quadrupole moment Q of −132 mb (Stone, IAEA, INDC(NDS)-0833, 2021).", "The isomer shift is against CaSnO₃ or SnO₂, from the density at the nucleus by a straight line that is fitted to the measured shifts of 27 sites. How well it ranks similar crystals hasn't been tested.", "Spin–orbit coupling is left out, which can move the gradients at and beside Sn. In our tests it moved some heavy elements' by next to nothing, and Bi's in Bi₂Se₃ by over half.", "The remaining notes are on the crystal's structure and ground state.", "The gap in r²SCAN+rVV10 is typically 20 to 30% too narrow, by our tests."], "structure": {"cell": {"a": 7.167, "b": 45.27, "c": 11.646}, "sites": [["Ga", "16b", 0.0075, 0.1844, 0], ["Ga", "16b", 0.0268, 0.1336, 0.2306], ["Sn", "16b", 0.04, 0.3256, 0.0976], ["Ge", "8a", 0, 0, 0.3129], ["Ge", "8a", 0, 0, 0.8022], ["S", "16b", -0.0021, 0.0397, 0.2031], ["S", "16b", 0.0135, 0.3695, 0.924], ["S", "16b", -0.0049, 0.1441, 0.8933], ["S", "16b", 0.0074, 0.2544, 0.1773], ["S", "16b", 0.0172, 0.0392, 0.6861], ["S", "16b", 0.0923, 0.1809, 0.1857]], "relaxed_in": "r²SCAN+rVV10", "starting_structure": "a calculated one from the Materials Project"}, "values": {"sites": {"Sn": {"isomer_shift_mm_per_s": 3.9, "quadrupole_splitting_mm_per_s": -0.66, "Vzz_1e21_V_per_m2": 7.31, "asymmetry": 0.76, "Vzz_axis": "at 53° to its shortest bond (to S)"}}}, "ground_state": {"method": "r²SCAN+rVV10", "program": "dft", "energy_above_hull_meV_per_atom": 48, "magnetic_order": "none"}, "notes_on_the_results": {"notes": ["By Löwdin's projections, Sn's valence shell holds 1.92 s and 1.45 p electrons, of which the p orbital along the axis of Vzz holds 0.44 electrons, and the two across it 0.50 each on average. These counts move charge from anions to cations, so they compare only between sites with like neighbours, and to about 0.03 electron. In our tests an imbalance of under 0.2 electron followed the gradient poorly. In a few test crystals an s electron was worth about +3.6 mm/s of shift, and a p electron −0.4."]}, "run_times": {"this_property": ["r²SCAN+rVV10 single point with electric field gradients (40 atoms, 45 k-points): 45 s on 16 vCPUs (AMD EPYC).", "r²SCAN+rVV10 single point (40 atoms, 45 k-points): 64 s on 16 vCPUs (AMD EPYC).", "Together these used 29 vCPU-minutes."]}}